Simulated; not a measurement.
{"formula": "CaMgGe2O6", "space_group": "C2/c", "property": "point defect", "of": {"defect": "interstitial H"}, "method": {"name": "r²SCAN supercell at one k-point, searched from several starting structures in PBEsol, corrected for its size, and set against HSE06's band edges", "program": "VASP 6.6.1, with our DFT code for the band edges and the permittivity, and pydefect 0.10.1 for the correction", "known_error": "Hydrogen's levels were 0.07 eV from measured ones on average in eight semiconductors, though in wide gaps it came out deep where a shallow state is also seen; formation energies were 0.5 eV off for Schottky and Frenkel pairs, nearly all in halides, and a like calculation of neutral oxygen vacancies was 0.8 eV off."}, "notes": ["Charges from +1 to −1 were calculated, in a supercell of 80 atoms whose images lie 10.1 Å apart. There, at one mean-value k-point, away from Γ, VASP relaxed eleven defect structures with PBEsol, and then, with r²SCAN, the best at each charge that the defect held. A relaxation stops, often at its first step in the second functional, once it is predicted to gain under 4 meV more in the first or 8 meV in the second, and that gain is counted. One that runs out of steps may have up to 50 meV left. The size correction (after Kumagai and Oba) uses a static permittivity of 8.4 to 9.5 by axis.", "Only its likeliest places were calculated, so a lower one may have been missed. Only the nearest neighbours are listed, so longer bonds may be left out. HSE06 often makes so wide a gap too narrow, by a few tenths of an eV or, in the widest, by over 2 eV, so levels may lie further from one edge or both than is given, and one just inside the true gap may be missed. The edges' error also passes into the formation energies of charged states, and of those with a shallow or localised carrier.", "The remaining notes are on the crystal's structure and ground state.", "The gap in r²SCAN is typically 20 to 30% too narrow, by our tests."], "caution": "Some of these results are doubtful; see the notes after them.", "values": {"host_band_gap_eV": 5.17, "stable_charges": [1, -1], "transition_levels": [{"charges": "+1/-1", "above_valence_band_eV": 4.16, "below_conduction_band_eV": 1.01}], "formation_energy_with_fermi_level_at_valence_band_top_eV": {"+1": -2.13, "-1": 6.18}, "formation_energy_with_fermi_level_in_mid_gap_eV": 0.45, "growth_for_these_energies": {"favours_the_defect": "most", "chemical_potentials_from_elements_at_0_K_eV": {"H": -0.71}, "in_equilibrium_with": ["H₂ gas at 1000 K and 1 bar"]}}, "structure": {"cell": {"a": 10.124, "b": 8.95, "c": 5.432, "beta": 105.28}, "sites": [["Ca", "4e", 0, 0.1949, 0.25], ["Mg", "4e", 0, 0.5886, 0.25], ["Ge", "8f", 0.2156, 0.0991, 0.7727], ["O", "8f", 0.1081, 0.4089, 0.1333], ["O", "8f", 0.1355, 0.2633, 0.6591], ["O", "8f", 0.1411, 0.0286, 0.0144]], "relaxed_in": "r²SCAN", "starting_structure": "a calculated one from the Materials Cloud three-dimensional crystals database, as copied in the data set Massive Atomic Diversity"}, "ground_state": {"method": "r²SCAN", "program": "our DFT code", "energy_above_hull_meV_per_atom": 0, "magnetic_order": "none"}, "notes_on_the_results": {"notes": ["Aligned by the mean electrostatic potential, HSE06's valence-band top lies 0.80 eV below r²SCAN's, and its conduction-band bottom 0.31 eV above r²SCAN's, whose gap is 4.07 eV with the supercell's settings. Unless it is said below, a deep level stays put while those edges move, so its depth changes by that edge's shift.", "The level (+1/−1) takes more than one electron at once (negative U), and there the charge 0 lies 0.28 eV higher with its electron self-trapped (and its self-interaction taken out).", "At a charge of +1, it has 1 O at 0.99 Å. At a charge of −1, it has 2 Ge at 1.64 Å.", "The following capture's numbers are only for information, and aren't settled, since one of its two states is never stable. At a charge of 0 the defect can capture a hole from the valence-band top, which frees 4.44 eV. The atoms then move, by 2.6 amu^½ Å in mass-weighted distance, and give 1.89 eV to phonons, so the emission peaks at 2.55 eV. Of that relaxation, 0.36 eV is the correction for the cell's size, mostly for the ions' polarisation beyond it. The motion and its forces are only those within the cell. By the forces that set off that motion, the phonons' mean energy is 65 meV, and so the Huang–Rhys factor is 29. That makes the band 0.83 eV wide at half its height in the cold, and 0.90 eV at 300 K. The two states' parabolas cross 0.86 eV up, which is the classical barrier to capture without light. Any error in HSE06's gap passes into these energies. This capture is at the level (+1/0), 4.44 eV above the valence-band top and 0.73 eV below the conduction-band bottom. That isn't among the levels above, since the state at a charge of 0 misses being stable by 0.28 eV where it comes nearest. In that state the electron traps itself. 35% of its orbital is on one Ge, with 47% in all on three O nearby. The Ge's 4 bonds to O, of 1.71 to 1.83 Å, lengthen by between 0.09 and 0.25 Å. The Ge moves 0.18 Å relative to those neighbours.", "With the Fermi level at the valence-band top, the formation energy is 2.31 eV at a charge of 0. By these runs that charge is never stable.", "H₂ is taken as no richer than at 1000 K and 1 bar, and all else is at 0 K. Steam and hydrogen's other gaseous compounds are counted only as solids at 0 K, so in a crystal that hydrogen reduces easily the true formation energy is higher. With the Fermi level less than 2.13 eV above the valence-band top its energy is below zero, so it would form until it had pushed the Fermi level back."]}, "run_times": {"this_property": ["Our DFT code, r²SCAN single point (20 atoms, 48 k-points): 13 s on 4 vCPUs (AMD EPYC).", "Our DFT code, HSE06 single point with band energies (20 atoms, 30 k-points, bands at 1 k-point): 58 s on 16 vCPUs (AMD EPYC).", "Our DFT code, r²SCAN single point with band energies (20 atoms, 90 k-points, bands at 4 k-points): 18 s on 4 vCPUs (AMD EPYC).", "Our DFT code, r²SCAN DFPT Γ-point phonons, permittivity and Born charges with their ground state (20 atoms, 48 k-points, further k-points of its own for the field's response): 53 s on 16 vCPUs (Intel Xeon).", "pydefect, finite-size charge corrections, 18 runs: 2 to 4 s each on 4 vCPUs (AMD EPYC), summing to 43 s.", "Its runs, timed or not, include those on the perfect crystal, and any on an element, but not those behind its hull of competing phases."]}}